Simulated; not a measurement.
{"formula": "Cu11Sb3", "space_group": "Amm2", "property": "Seebeck coefficient against doping and temperature", "of": {"carriers": "electrons"}, "method": {"name": "Boltzmann equation at a constant relaxation time, on r²SCAN's bands with spin–orbit coupling", "program": "The DFT code and BoltzTraP2 26.3.1", "known_error": "In our tests on six undoped semimetals at 300 K, it had the wrong sign in four, and missed the measured coefficients by 9 to 177 μV/K. In later tests with the DFT code on ScAs and WSi₂, whose bands overlap by over 1 eV, it had the right signs, and missed their small coefficients by up to 7 μV/K. Our only test on a doped crystal whose bands overlap by over 0.1 eV in r²SCAN was Cu₃SbSe₄, which is really a semiconductor, and there it missed measured coefficients by up to 340 μV/K."}, "notes": ["Each mass is that of one parabolic band with as many electrons and the same conductivity or Seebeck coefficient. Those are of the electrons alone, and count the undoped crystal's own among them.", "The values without an axis are for grains of all orientations side by side.", "While one sign of carrier conducts, the coefficient depends on how the relaxation time changes with energy, and not on its length. The second set of values has scattering in proportion to the density of states, which in doped crystals missed measurements by more, nearly always falling short, and sometimes had the wrong sign. Among undoped semimetals it had the measured sign in CoSi, NbP, NbAs, TaAs and ScAs, but on r²SCAN's bands not in Fe₂VAl.", "Doping only moves the Fermi level in the static crystal's bands, which is crude at 10²¹ per cm³. Phonon drag and polarons are left out, and whether the crystal can be so doped or so heated isn't calculated."], "caution": "Some of these results are doubtful; see the notes after them.", "structure": {"cell": {"a": 4.24, "b": 19.103, "c": 4.833}, "sites": [["Cu", "2a", 0, 0, 0], ["Cu", "4d", 0, 0.0738, 0.4439], ["Cu", "4d", 0, 0.2137, 0.4561], ["Cu", "4e", 0.5, 0.0729, 0.1441], ["Cu", "4e", 0.5, 0.1473, 0.594], ["Cu", "4e", 0.5, 0.2206, 0.1479], ["Sb", "2b", 0.5, 0, 0.6304], ["Sb", "4d", 0, 0.1467, 0.955]], "relaxed_in": "r²SCAN", "starting_structure": "a calculated one from the Materials Project"}, "values": {"seebeck_coefficient_microvolt_per_K": null}, "ground_state": {"method": "r²SCAN", "program": "dft", "energy_above_hull_meV_per_atom": 86, "magnetic_order": "none"}, "notes_on_the_results": {"notes": ["The interpolation misses further points by about 24 meV and puts a band edge 52 meV beyond every calculated level, which is more than our check allows. So the figures are only a guide, and aren't counted as this crystal's values.", "The undoped crystal's own electrons and holes change the coefficient by 10 μV/K or more up to 10²¹ per cm³ at 300 K, up to 10²¹ at 600 K and up to 10²¹ at 900 K, and the second set's often at heavier doping and lower temperature too. Those values, of which some even have their sign reversed, hang on the overlap, and on giving electrons and holes the same relaxation time. r²SCAN can close a real gap.", "The bands have an overlap of 2.79 eV, against an overlap of 2.73 eV without spin–orbit coupling. A narrow gap or an overlap can change much with the method, and these results with it.", "Within 0.3 eV of their bottom, the conduction bands have minima at a point near k = (0.5, 1, 0.45) (2 valleys). Here k is in the reciprocal axes of the conventional cell. Valleys with a barrier of under 15 meV between them count as one.", "BoltzTraP2 interpolated the bands from 810 k-points that symmetry leaves distinct, and misses further points in and around the overlap by about 24 meV.", "If the real crystal has a gap, even HSE06 may leave it too narrow or closed, since the structure was relaxed without one, which can move the bonds that set it.", "The undoped values hang on the overlap, and the coefficient above all on the assumption that electrons and holes have the same relaxation time. At 300, 600 and 900 K the two sets disagree even in its sign, so the bands alone don't settle it.", "No doping that was calculated gives the coefficient the carriers' own sign, so they have no power factor."]}, "run_times": {"this_property": ["r²SCAN+SOC single point with band energies, 7 runs (14 atoms, 270 k-points): from 2.0 min (bands at 49 k-points) to 4.1 min (bands at 131 k-points) on 16 vCPUs (Intel Xeon), summing to 21 min.", "BoltzTraP2, band interpolation and Boltzmann transport (14 atoms, 56 bands, 810 irreducible k-points): 45 s on 4 vCPUs (AMD EPYC).", "BoltzTraP2, band interpolation and search for valleys (14 atoms, 56 bands, 810 irreducible k-points): 19 s on 4 vCPUs (AMD EPYC).", "Together these used 5.7 vCPU-hours."]}}